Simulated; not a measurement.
{"formula": "CaSbO2Br", "space_group": "P2_1/m", "property": "refractive index and optical absorption", "method": {"name": "r²SCAN by independent particles, moved to HSE06's gap, without excitons, local fields, phonons or spin–orbit coupling", "program": "dft", "known_error": "In our tests on 54 crystals with direct gaps over 1.2 eV, it missed the refractive index measured below the gap by 3% on average, while Abbe numbers were about a quarter too high, and absorption near the edge was often only half the measured."}, "notes": ["If p, d or f levels of Sb form a band edge, spin–orbit coupling mixes them, which can brighten a weak or forbidden transition, though not one that parity forbids, and can shrink the spread between polarisations.", "Coordinates of k are in the reciprocal axes of the conventional cell.", "The remaining notes are on the crystal's structure and ground state.", "The gap in r²SCAN is typically 20 to 30% too narrow, by our tests."], "values": {"refractive_index_at_long_wavelengths": 1.98, "electronic_permittivity": 3.9, "refractive_index_at_589_nm": 2.03, "refractive_index_at_589_nm_by_polarisation": {"at 28° from a": 1.96, "along b": 2.06, "at 14° from c": 2.07}, "birefringence_at_long_wavelengths": 0.102, "birefringence_at_589_nm": 0.117, "abbe_number": 26, "onset_of_direct_absorption_at_1_per_μm_eV": 4.74, "onset_above_band_gap_eV": 0.55, "onset_of_direct_absorption_at_10_per_μm_eV": 5.0, "direct_absorption_at_589_nm_per_μm": 0, "efficiency_of_an_ideal_solar_cell_0.5_μm_thick_by_direct_absorption_percent": 0.0}, "structure": {"cell": {"a": 6.775, "b": 4.053, "c": 7.637, "beta": 104.5}, "sites": [["Ca", "2e", 0.1733, 0.25, 0.4249], ["Sb", "2e", 0.1553, 0.25, 0.9077], ["O", "2e", 0.9698, 0.25, 0.0895], ["O", "2e", 0.9902, 0.25, 0.6554], ["Br", "2e", 0.5645, 0.25, 0.3152]], "relaxed_in": "r²SCAN", "starting_structure": "a calculated one, made by putting other elements into a structure from the Materials Project or the Crystallography Open Database and relaxing it with the learned potential PET-OMat"}, "ground_state": {"method": "r²SCAN", "program": "dft", "energy_above_hull_meV_per_atom": 0, "magnetic_order": "none"}, "notes_on_the_results": {"notes": ["Every transition is moved up by 0.65 eV, which makes the least direct gap 4.74 eV, as in HSE06. The band gap in HSE06 is 4.19 eV, and without phonons nothing is absorbed between the two.", "The transition across r²SCAN's least direct gap, at a point near k = (0.48, 0.29, 0), is weak: its Kane energy 2|p|²/m is 0.71 eV, as a mean over polarisations. The first transition at that point whose mean Kane energy is 1 eV or more lies 1.51 eV higher.", "Some polarisation reaches 1 per μm at 4.74 eV, and at 4.92 eV all of them do, a spread of 0.18 eV. The first polarisation lies at 15° from c and the last at 33° from a, 86° apart.", "Up to 12 eV, the mean ε₂, smoothed by 0.1 eV, has a peak of 6.3 at 6.7 eV.", "The onsets share the error of HSE06's gap. In our tests on crystals other than halides to which it gave 4 to 6 eV, HSE06 missed 14 measured band gaps by 0.4 eV on average, nearly always too narrow, and 28 edges of absorption by as much, either way."]}, "run_times": {"this_property": ["HSE06 single point with band energies (10 atoms, 45 k-points, bands at 11 k-points): 43 s on 16 vCPUs (Intel Xeon).", "r²SCAN single point with independent-particle optics (10 atoms, 80 k-points, 94 bands, k·p interpolation between the k-points): 61 s on 4 vCPUs (Intel Xeon).", "r²SCAN single point with independent-particle optics (10 atoms, 80 k-points, 1 k-point for the optics, 31 empty bands): 23 s on 4 vCPUs (Intel Xeon).", "Together these used 17 vCPU-minutes."]}}